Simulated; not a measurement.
{"formula": "HoAuIn", "space_group": "P-62m", "property": "Mössbauer parameters", "of": {"nucleus": "197Au"}, "method": {"name": "r²SCAN", "program": "our DFT code", "known_error": "Those of linear gold(I) were 11 to 38% too small, and those of square-planar gold(III) up to 1.9 mm/s off, most of all where the measured one is near zero."}, "notes": ["Spin–orbit coupling is left out, which can move the gradients at and beside Au and In. In our tests it moved some heavy elements' by next to nothing, and Bi's in Bi₂Se₃ by over half.", "The line was fitted to shifts from −1.47 to +2.45 mm/s, so one outside that range may be further off.", "The remaining notes are on the crystal's structure and ground state.", "Ho is calculated as trivalent, with its 4f electrons held in the core, so their moment and levels are left out. Its PAW file is pslibrary's, regenerated with an added f projector that was set by agreement with VASP.", "The ground state's values with spin–orbit coupling are our DFT code's without it, plus the changes that VASP finds in r²SCAN, since our DFT code can't add it with our PAW files that hold 4f electrons in the core."], "caution": "Some of these results are doubtful; see the notes after them.", "values": {"sites": {"Au1": {"isomer_shift_mm_per_s": null, "quadrupole_splitting_mm_per_s": 1.72, "Vzz_1e21_V_per_m2": 16.2, "asymmetry": 0, "Vzz_axis": "along c"}, "Au2": {"isomer_shift_mm_per_s": null, "quadrupole_splitting_mm_per_s": 2.09, "Vzz_1e21_V_per_m2": 19.7, "asymmetry": 0, "Vzz_axis": "along c"}}}, "structure": {"cell": {"a": 7.719, "c": 3.901}, "sites": [["Ho", "3f", 0.403, 0, 0], ["Au", "1a", 0, 0, 0], ["Au", "2d", "1/3", "2/3", 0.5], ["In", "3g", 0.7371, 0, 0.5]], "relaxed_in": "r²SCAN", "starting_structure": "a measured one from the Crystallography Open Database"}, "ground_state": {"method": "r²SCAN", "program": "our DFT code", "energy_above_hull_meV_per_atom": 0, "magnetic_order_without_4f_moments": "none"}, "notes_on_the_results": {"notes": ["The parameters are for atoms at rest. Velocities are for the γ ray of 77.3 keV. The splitting has the sign of eQVzz, for the ground level's tabulated quadrupole moment Q of +547 mb (Stone, IAEA, INDC(NDS)-0833, 2021). A site's number counts its element's sites in the structure's order.", "At Au1 the isomer shift comes out as +4.42 mm/s.", "At Au1, a coarser mesh of k-points changes the quadrupole splitting by 0.24 mm/s.", "At Au2 the isomer shift comes out as +4.98 mm/s.", "By Löwdin's projections in our DFT code, Au1's d orbitals hold 9.54 electrons, and dxy + dx²−y² − (dxz + dyz)/2 − dz² is 0.00, with z along the axis of Vzz; Au2's d orbitals hold 9.53 electrons, and dxy + dx²−y² − (dxz + dyz)/2 − dz² is −0.02, with z along the axis of Vzz. These counts move charge from anions to cations, so they compare only between sites with like neighbours, and to about 0.03 electron. A positive imbalance makes Vzz more positive, but uneven p orbitals, which aren't counted, often outweigh it.", "The isomer shift is against a source in Pt, from the density at the nucleus by a straight line that is fitted to the measured shifts of 12 sites. It misses those by nearly a fifth of their range, so the shift isn't given as a value. Any hyperfine field from the 4f moments of Ho is left out.", "The remaining notes are on the crystal's structure and ground state.", "Learned potentials relaxed some other structures of this formula and put them higher, and DFT didn't calculate them, so one may still be lower."]}, "run_times": {"this_property": ["Our DFT code, r²SCAN single point with electric field gradients (9 atoms, 2,541 k-points): 2.3 min on 4 vCPUs (Intel Xeon).", "Our DFT code, r²SCAN single point with electric field gradients on a coarser k-mesh as a check (9 atoms, 1,296 k-points): 46 s on 4 vCPUs (Intel Xeon).", "Our DFT code, r²SCAN single point (9 atoms, 637 k-points): 68 s on 4 vCPUs (AMD EPYC).", "Together these used 17 vCPU-minutes."]}}